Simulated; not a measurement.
{"formula": "Fe3Ni4Al", "space_group": "I4/mmm", "property": "orbital make-up of the electronic states", "method": {"name": "r²SCAN, with Löwdin's projections of the states", "program": "our DFT code", "known_error": "In our tests on 61 crystals, our DFT code and VASP agreed within 0.05 eV on a centre and 1 point on a share nine times in ten, but another choice of orbitals often changes a share by 10 to 60% of itself, and typically moves a centre by 0.1 eV, or by 0.3 for an early metal's d and 0.7 for a metal's p."}, "notes": ["Our DFT code projects the states on free atoms' orbitals, made orthogonal by Löwdin's method, and our own script averages over energy, so counts and shares are approximate.", "A shell's centre is the mean energy of the middle 80% of its filled states, over all its element's atoms, and its marks are the means around their 10% and 90% points. Its count includes its share of the bonds, so a formally empty shell has one too.", "Energies are from the Fermi level, and states are counted down to −12 eV, or −17 for Al 3p. A shell may have gaps between its marks, so its centre is a mean and needn't be a level. Weight in a distant band can pull a mark far out, and the centre too.", "Densities of states are of both spins, and are converged to about 5%, except beside narrow peaks and in dips. Those at the Fermi level are averaged over about 0.1 eV, so beside a steep edge they take in its tail.", "The rest of the states lies in shells that aren't named, such as most elements' outer s, or in no orbital, as between the atoms. Most metals' empty p shells aren't projected on, so their neighbours' counts and shares take in part of that weight.", "The remaining notes are on the crystal's structure and ground state.", "r²SCAN puts the magnetic metals Cr, Fe and Co too low in energy beside many of their compounds, so one that has been made can seem unstable, most of all where that element is among its competing phases.", "r²SCAN can give a metal moments that are too large, or that the real one lacks, and can choose the wrong order."], "structure": {"cell": {"a": 3.636, "c": 13.785}, "sites": [["Fe", "2a", 0, 0, 0], ["Fe", "4e", 0, 0, 0.2519], ["Ni", "8g", 0, 0.5, 0.1233], ["Al", "2b", 0, 0, 0.5]], "relaxed_in": "r²SCAN", "starting_structure": "a calculated one from the Alexandria database"}, "values": {"filled_shells": {"Fe 3d": {"electrons_per_atom": 6.7, "centre_eV": -3.24, "lower_mark_eV": -5.1, "upper_mark_eV": -1.0}, "Ni 3d": {"electrons_per_atom": 8.8, "centre_eV": -2.51, "lower_mark_eV": -4.3, "upper_mark_eV": -1.2}, "Al 3p": {"electrons_per_atom": 2.7, "centre_eV": -4.36, "lower_mark_eV": -7.4, "upper_mark_eV": -1.1}}, "states_at_the_fermi_level_per_eV_per_atom": 0.47, "mean_states_per_eV_per_atom_in_ranges_from_the_fermi_level": {"−1.5 to 0 eV": 0.81, "−0.3 to 0 eV": 0.6, "0 to 0.3 eV": 0.43, "0 to 1.5 eV": 0.8}, "shares_at_the_fermi_level_percent": {"Fe 3d": 44, "Ni 3d": 32, "Al 3p": 6, "the rest": 18}, "states_at_the_fermi_level_per_eV_per_atom_of_its_element": {"Fe 3d": 0.55, "Ni 3d": 0.31, "Al 3p": 0.23}}, "ground_state": {"method": "r²SCAN", "program": "our DFT code", "energy_above_hull_meV_per_atom": 39, "magnetic_order": "ferromagnetic"}, "notes_on_the_results": {"notes": ["Within 1.5 eV of the Fermi level the density of states, per eV and atom and averaged over about 0.1 eV, is highest (2.41) at the lower end of that range. Within 1.5 eV of the Fermi level it is lowest (0.41) at +0.15 eV."]}, "run_times": {"this_property": ["Our DFT code, r²SCAN single point with density of states (8 atoms, 10×10×10 k-mesh, 19×19×19 k-mesh for the density of states, spin-polarised): 62 s on 16 vCPUs (AMD EPYC)."]}}